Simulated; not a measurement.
{"formula": "LiNpSn2Br8", "space_group": "P2/m", "property": "relaxed structure and formation energy", "method": {"name": "r²SCAN+U (U = 1 eV on Np)", "program": "dft", "known_error": "On 18 oxides and halides of Np and Pu in our tests, each left out of the fit of its elements' energies, it missed measured formation enthalpies by 0.04 eV per atom on average, but, partly against estimated enthalpies, it put some halides 0.05 to 0.27 too low."}, "notes": ["A learned potential took the relaxation's first steps, and DFT finished it. No distortion of lower symmetry was looked for, except any that an order of spins or orbitals brings, so the crystal may be unstable against one.", "The values with spin–orbit coupling rest on a further run, with no atom moved and the spins started along c. All the others leave it out.", "The hull is built from a list of measured and predicted phases of these elements, in the same method. Most of those were relaxed by a learned potential and then loosely by DFT, which in a few left the potential's cell as it was.", "The energies of the metals with a U, and of O₂, F₂ and Cl₂, each have a shift that is fitted to measured formation enthalpies.", "In our tests on halides, partly against estimated enthalpies, the method favoured trivalent Np too much, by up to 0.25 eV per atom, which bears on the energy above the hull.", "A label such as Br1 counts that element's sites, in the structure's order.", "The formation energy is relative to bcc Li, Np's fitted energy, grey Sn and solid Br₂.", "Our list of phases has no other structure of this formula, so none was compared.", "The moments on neptunium are the spins alone, without the orbital moment, which opposes the spin and is usually as large or larger. The real moments on neptunium, and their order, may be quite different, or they may vanish.", "Neptunium has no stable isotope, so this crystal is radioactive.", "The formation energy isn't corrected for spin–orbit coupling.", "In our tests on NpO₂ and PuO₂, the gap in r²SCAN+U was 0.9 to 1.4 eV too narrow (against the measured gaps in McCleskey et al., J. Appl. Phys. 113, 013515, 2013).", "With spin–orbit coupling a gap in r²SCAN+U is usually too narrow, so it needn't be nearer the real one than the gap without.", "r²SCAN+U can choose the wrong magnetic order, or give one to a crystal that really has none."], "caution": "Some of these results are doubtful; see the notes after them.", "structure": {"cell": {"a": 6.722, "b": 8.509, "c": 7.158, "beta": 92.54}, "sites": [["Li", "1a", 0, 0, 0], ["Np", "1b", 0, 0.5, 0], ["Sn", "2l", 0.5, 0.2383, 0.5], ["Br", "2m", 0.2633, 0, 0.6566], ["Br", "2n", 0.2363, 0.5, 0.671], ["Br", "4o", 0.2334, 0.2351, 0.1502]], "relaxed_in": "r²SCAN+U (U = 1 eV on Np)", "before_relaxation": {"source": "a calculated one from the Alexandria database", "space_group": "P2/m", "cell": {"a": 6.836, "b": 8.52, "c": 7.173, "beta": 92.24}, "sites": [["Li", "1a", 0, 0, 0], ["Np", "1b", 0, 0.5, 0], ["Sn", "2l", 0.5, 0.2403, 0.5], ["Br", "2m", 0.2653, 0, 0.6588], ["Br", "2n", 0.2401, 0.5, 0.6779], ["Br", "4o", 0.2304, 0.2396, 0.1515]]}}, "values": {"formation_energy_eV_per_atom": -1.316, "energy_above_hull_meV_per_atom": 48, "band_gap_eV": 2.58, "gap_is_direct": false, "least_direct_gap_eV": 2.6, "density_g_per_cm3": 4.55, "volume_Å3_per_atom": 34.08, "magnetic_order": "ferromagnetic", "kind_of_order_is_decided_in_this_method": false, "net_moment_μB_per_formula_unit": 4.0, "band_gap_with_spin_orbit_eV": 2.32, "dimensions_of_bonding": 3, "is_polar": false, "nearest_neighbours_Å": {"Li–Br": 2.73, "Sn–Br": 2.84, "Np–Br": 2.9}, "neighbours": {"Li": "6 Br (4 at 2.73 and 2 at 3.09 Å) [LiBr₆ octahedron, uneven bonds, angles 86 to 94°]", "Np": "6 Br (2 at 2.90 and 4 at 2.92 Å) [NpBr₆ octahedron, angles 79 to 101°]", "Sn": "6 Br (2 at 2.84, 2 at 3.01 and 2 at 3.13 Å) [SnBr₆ octahedron, uneven bonds]", "Br1": "2 Sn at 2.84 Å and 1 Li at 3.09 Å", "Br2": "1 Np at 2.90 Å and 2 Sn at 3.13 Å", "Br3": "1 Li at 2.73 Å, 1 Np at 2.92 Å and 1 Sn at 3.01 Å"}, "lowest_mixture_of_other_formulas": [{"formula": "SnBr2", "space_group": "Pnma", "share_of_atoms": 0.5, "formation_energy_eV_per_atom": -0.831, "structure_is_from": "the Materials Project"}, {"formula": "NpBr3", "space_group": "P6_3/m", "share_of_atoms": 0.333, "formation_energy_eV_per_atom": -1.975, "structure_is_from": "the Materials Project"}, {"formula": "LiBr", "space_group": "P6_3mc", "share_of_atoms": 0.167, "formation_energy_eV_per_atom": -1.743, "structure_is_from": "the Materials Project"}], "energy_above_that_mixture_meV_per_atom": 48}, "notes_on_the_results": {"notes": ["The lowest orders that were compared lie within 1 meV per magnetic atom of each other, so in this method the crystal would order only below about 10 K, if at all, unless other pairs of spins couple more strongly.", "Through its 6 Br, Li shares edges with 2 Np, and corners with 8 Sn. Through its 6 Br, Np shares edges with 2 Li, and corners with 8 Sn. Through its 6 Br, Sn shares edges with 2 Sn, and corners with 4 Li and 4 Np.", "The LiBr in the mixture lies 7 meV per atom below its usual form, which is in space group Fm-3m (COD 9008664).", "The magnetic order is undecided, since the lowest states are too close to rank with confidence.", "The gap depends on the order: in r²SCAN+U and on the same k-points, another state, with opposed spins and no net moment, has a gap that is 0.12 eV wider.", "Occupations of the f shells' natural orbitals, out of 1 for each spin, with U = 1 eV on Np: Np, majority 1.00 × 4, 0.05, 0.03, 0.01 and minority 0.04, 0.03 × 2, 0.01 × 3, 0.00. These 5f orbitals are found without spin–orbit coupling, which would mix them, so the real states are combinations of them.", "The electrons with a U may settle in several states, and this is the lowest that a search found in this cell.", "The band gap is indirect, from the zone-boundary point k = (0, 0, 0.5) to a point near k = (0.36, 0.04, 0.39). Both edges of the gap belong to the majority spin. The least direct gap within one spin lies at a point near k = (0, 0.25, 0.5). Here k is in the reciprocal axes of the conventional cell."]}, "run_times": {"relaxation_and_ground_state": ["The learned potential PET-OMat, first guess at the structure, which DFT may not use (12 atoms): 11 s on 4 vCPUs (Intel Xeon).", "r²SCAN+U single point, 8 runs (12 atoms, spin-polarised): from 35 s (16 k-points, light settings) to 1.9 min (24 k-points) on 4 vCPUs (Intel Xeon), summing to 8.2 min.", "r²SCAN+U single point, 7 runs (24 atoms, spin-polarised, light settings): from 12 s (12 k-points) to 1.7 min (16 k-points) on 16 vCPUs, summing to 4.4 min.", "r²SCAN+U search for the lowest filling of the orbitals, 2 runs (12 atoms, 8 k-points, spin-polarised, light settings): 46 to 94 s each on 4 vCPUs (Intel Xeon).", "r²SCAN+U relaxation, 3 runs (spin-polarised): from 2.0 min (12 atoms, 96 k-points, 2 steps) to 2.9 min (24 atoms, 48 k-points, 2 steps) on 16 vCPUs (Intel Xeon), summing to 7.6 min.", "r²SCAN+U single point with band energies, 3 runs (12 atoms, 96 k-points, spin-polarised): from 33 s (bands at 69 k-points) to 77 s (bands at 17 k-points) on 16 vCPUs, summing to 2.9 min.", "r²SCAN+U single point with band energies (12 atoms, 16 k-points, bands at 17 k-points, spin-polarised): 87 s on 4 vCPUs (Intel Xeon).", "r²SCAN+U+SOC single point with band energies, 2 runs (12 atoms, 16 k-points): 1.7 min (bands at 17 k-points) and 7.9 min (with a search for the band edges over many further k-points) on 16 vCPUs (Intel Xeon).", "Together these used 7.3 vCPU-hours."]}}